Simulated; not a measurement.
{"title": "Selective deposition: binding and first reactions of SiHCl₃ [trichlorosilane] on Si₀.₅Ge₀.₅(100)-(2×1), with one H on each dimer atom", "notation": "A star marks what is bound to the surface.", "series": [{"series": "Selective deposition: SiHCl₃ [trichlorosilane] on each surface", "what_changes": "the surface"}, {"series": "Selective deposition: each precursor on Si₀.₅Ge₀.₅(100)-(2×1), with one H on each dimer atom", "what_changes": "the precursor"}], "method": {"slab": "The slab was cut from the bulk crystal, with 7 atomic layers and an H-capped back. The lowest 2 layers and their H are held. For this record DFT relaxed all but the 32 held atoms of the slab's 80 (Ge₂₈Si₂₈H₂₄), in a periodic cell of 11.07 by 11.07 Å at 90° (1.22 nm²) that is 27.5 Å high.", "dft": "Plane-wave PAW DFT, with a cutoff of 510 eV (around which the plane waves fade out), a 2×2 mesh of k-points shifted from Γ by 0.5 and 0.5 of a step, Gaussian smearing of 0.01 eV and a dipole correction. Each gas is one molecule in a box, at the same cutoff. Structures were converged on r²SCAN+rVV10's own forces, to 0.03 eV/Å unless a doubt says otherwise, by our optimiser, in which a learned potential only chooses the next point. Each energy is then a single point with a search for lower electronic states, magnetic ones included. The values in HSE06-D3(BJ), optB88-vdW, rev-vdW-DF2 and ωB97M-V are such single points on r²SCAN+rVV10's structures, and not those methods' own minima or saddles.", "search_for_poses": "Poses of the whole molecule were proposed by the learned potential PET-MAD-S 1.6.0 and another learned potential, from 208 starts and by brief heating. DFT relaxed 6 of the lowest. The bound state is the lowest that stayed whole, of those and of the reactions' own starts, and a lower one may exist.", "search_for_reactions": "The sorts of reaction were chosen by rule, from the molecule's groups and the face's sites. Each was searched with the potential PET-MAD (PET-MAD-S 1.6, learned from r²SCAN without spin), with D3(BJ) added, from many docked starts at a few sites of each kind and from the lowest poses, by climbing from half-made bonds and by driving them. A second search with a learned potential proposed further paths. DFT followed the likeliest paths of the likeliest sorts, going by their tops and by how firmly their products are held. A product is its own path's, and a lower one may lie at another site. A saddle has a negative curvature in DFT, and was followed down on both sides. No barrier was searched for between the gas, the bound state and a path's own start. A lower path, or another reaction altogether, may exist.", "warnings": "The optimiser's points go through the program's interface for dynamics, which can warn of a trajectory's energy whenever the search jumps to an unrelated structure. A real change of electronic state at a given structure shows against its single point, and is then listed as a doubt.", "states": "All of these are r²SCAN+rVV10's, unless a key names another method. An atom's number is its place in the cell, and a bonded neighbour is any atom within about 1.3 times the sum of the covalent radii, which at a saddle can be a mere contact. Energies count from the surface before the step, with any arriving gas far away. An imaginary wavenumber is from DFT's curvature along a direction that the optimiser's model gave, so its size is a lower limit. Bader's charges are left out where their basins were doubtful, and on a slab with covalent bonds between like atoms, where their signs can mislead. Löwdin's are on another scale, and are too positive by the electrons that their orbitals miss, as their mean shows. A slab's gap and edges are those of the whole thin slab at its k-points, surface states and underside included, so they aren't the material's own. Those points omit Γ, so they can overstate even the slab's gap, and serve only to compare states. Where a molecule has no bound empty level, its LUMO is a state of its box. The dipole is the whole cell's, and is positive where its positive end is on top. Lists of vibrations hold the other atoms still, and so can give a smaller imaginary one. Positions are those of the molecule and the atoms that hold it, with the vacuum along +z."}, "known_errors": ["This method's transition states missed our check against measurements: r²SCAN+rVV10 put 18 of 19, mostly of small molecules on silicon and metals, lower against the gas than experiments do, and was off by 0.38 eV on average (76% of their mean size, or 3.7 decades in a rate at 250 °C), and rev-vdW-DF2 by 0.30 eV (59%). A second check judged r²SCAN+rVV10's mean errors by pass marks that we fixed beforehand. Its measurements are mostly of small molecules, and its desorptions mostly of weakly bound ones, near 200 K. The 55 free-energy barriers to desorption from metals were 22% off, mostly too high, which passes, but is no better than guessing one value for all (rev-vdW-DF2 was 30% off, mostly too low, and misses). Without Au and Ag r²SCAN+rVV10's error is 32%, which would miss. The 31 on bare oxides and graphite were 18% off, which passes (rev-vdW-DF2 was 29% off, and misses). The 20 prefactors of desorption were 1.5 decades off, mostly too high, which only just passes, but is no better than guessing one value for all. The 16 free-energy barriers to a first reaction on metals were 26% off, mostly too low, which misses (rev-vdW-DF2 was 26% off, mostly too low, and misses). The 14 free-energy barriers to a layer's decomposition on metals were 51% off, mostly too high, which misses, and is no better than guessing one value for all (rev-vdW-DF2 was 50% off, and misses). The worst was four times too high, in a perfect layer that left its fragments no free site, and 3 more layers gave no value. The 10 chances that a precursor reacts at a collision were 4.2 decades off, too high in 8, which misses, and is no better than guessing one value for all (rev-vdW-DF2 was 4.0 decades off, too high in 8, and misses). About half of those references are our estimates from the dose that saturates a face, whereas the calculation is for its best site. The 12 chances that H₂ or CH₄ reacts at a collision with a metal were 1.6 decades off, too high in 12, which passes (rev-vdW-DF2 was 1.0 decades off, too high in 10, and passes). The 43 full layers' densities were 27% off, which misses. On metals the outcome was right for 42 of 43 molecules that react on heating, and 18 of 27 that leave whole, which misses. Another 5 of its slowest cases hadn't ended. No rate was checked for a precursor of Mo, Ru or Hf, on a native oxide, or for any precursor on a layer.", "In r²SCAN+rVV10, 39 bound states moved by 0.02 eV on average (1% of the binding), and by 0.2 eV at most. The tops of 34 fastest reactions moved by 0.11 eV (11% of the barrier): four were lower by 0.1 to 0.5 eV, and three were higher, the worst by 0.8 and 1.2 eV. Once a slower reaction's top fell by 0.5 eV, which made it the fastest. Both searches share their potentials and their rules for sites, so they can miss the same path.", "Outside the rates, energies are electronic ones, extrapolated to no smearing, with no zero-point, thermal or entropy terms and no spin–orbit coupling. They hold for this slab and coverage, and the slab's size wasn't varied for this case.", "The face is one ideal slab, without steps, defects or impurities other than any that its description names, and it carries one such molecule in each cell.", "These are calculated steps on ideal slabs, and no forecast of whether or where a film grows, even where the methods agree. A rule that we built on such steps called 22 of 50 published cases of selective deposition rightly (44%), where always saying “no selectivity” gets 25.", "Our H-terminated SiGe(100) is taken to keep all its H, but a dimer's loss of H₂ costs only 1.7 eV on average in r²SCAN+rVV10. So a hot face has some bare dimers, whose reactions are left out, and can outweigh those that are given."], "doubts": ["The alloy is one random arrangement, with each layer half Ge and every dimer Si–Ge, whereas Ge gathers at a real face."], "binding": {"value": {"quantity": "adsorption energy, which is negative where it binds. With its sign turned it's the barrier to desorption, if none lies in the way of adsorption", "eV": {"r²SCAN+rVV10": -0.31, "HSE06-D3(BJ)": -0.48, "optB88-vdW": -0.42, "rev-vdW-DF2": -0.31, "ωB97M-V": -0.4}, "agreement": "The slab's 5 methods with dispersion agree on the sign, and span 0.17 eV, or 55% of r²SCAN+rVV10's value."}, "relaxed_poses_above_the_lowest_in_r²SCAN+rVV10_eV": "0.00, 0.00, 0.00, 0.00, 0.01, 0.01. These are the relaxations' own energies, before any search for a lower magnetic state.", "held_by": "no bond or hydrogen bond, going by distances", "shortest_distances_Å": {"its Si to the face's H": 2.97}, "states": {"the surface alone": {"bonded_neighbours_Å": {"H77": "Si53 1.49", "H80": "Ge56 1.54"}, "loewdin_charges_e": {"H77": -0.05, "H80": -0.01, "mean of all atoms": 0.03}, "gap_eV": {"r²SCAN+rVV10": 1.68, "HSE06-D3(BJ)": 2.07}, "band_edges_from_the_vacuum_eV": {"r²SCAN+rVV10": {"highest_filled": -5.06, "lowest_empty": -3.38}, "HSE06-D3(BJ)": {"highest_filled": -5.27, "lowest_empty": -3.2}}, "dipole_e_Å": 0.01}, "the free molecule": {"bonded_neighbours_Å": {"Si81": "H82 1.47, Cl83 2.03, Cl84 2.03, Cl85 2.03", "Cl83": "Si81 2.03"}, "loewdin_charges_e": {"Si81": 1.09, "Cl83": -0.22, "mean of all atoms": 0.07}, "homo_lumo_gap_eV": {"r²SCAN+rVV10": 7.45, "HSE06-D3(BJ)": 8.21}}, "the bound molecule": {"bonded_neighbours_Å": {"H77": "Si53 1.49", "H80": "Ge56 1.53", "Si81": "H82 1.47, Cl84 2.03, Cl85 2.03, Cl83 2.03", "Cl83": "Si81 2.03"}, "loewdin_charges_e": {"H77": -0.07, "H80": -0.03, "Si81": 1.06, "Cl83": -0.21, "mean of all atoms": 0.03}, "gap_eV": {"r²SCAN+rVV10": 1.67, "HSE06-D3(BJ)": 2.07}, "dipole_e_Å": -0.11}}, "vibrations": {"method": "r²SCAN+rVV10, harmonic, with imaginary wavenumbers written as negative", "moving_atoms": "HCl3Si", "zero_point_energy_less_the_reactants_eV": 0.01, "wavenumbers_per_cm": [2275, 803, 793, 588, 585, 484, 248, 176, 173, 55, 48, 40, 34, 22, 19]}, "positions_Å": "Si53 -0.56 6.07 15.12; Ge56 3.27 2.16 15.13; H77 -0.26 5.68 16.53; H80 2.86 2.46 16.58; Si81 2.19 4.95 18.07; H82 2.38 5.15 16.62; Cl83 0.75 3.55 18.39; Cl84 1.62 6.70 18.92; Cl85 3.93 4.33 18.90"}, "reactions": [{"sort": "a swap of its Cl for the hydrogen of the face's Ge–H", "equation": "Ge–H* + SiHCl₃ → Ge–Cl* + SiH₂Cl₂", "reacting_bonds": {"where_the_path's_search_began": "at a GeH bonded to two Ge and one Si", "bonds_to_form": ["Ge52–Cl83", "Si81–H76"], "bonds_to_break": ["Ge52–H76"], "bonds_free_to_break_or_stay": ["Si81–Cl83"]}, "outcome": "One saddle was found on the path.", "clusters": "A value “on a cluster” is the slab's in ωB97M-V, plus the named method's less ωB97M-V's on H11Cl3Ge3Si2, which is cut from each structure around the reacting atoms, with H on its 8 cut bonds. A gas is its own cluster. Those runs are the DFT code's, all-electron and scalar-relativistic, with the functionals in x2c-TZVPPall with added diffuse functions, and with no counterpoise correction. CCSD(T) is on restricted Hartree–Fock orbitals, with a frozen core and frozen natural orbitals, in x2c-TZVPPall, and MP2 adds the step to x2c-QZVPPall with diffuse functions, without extrapolating. Whatever the cluster leaves out, such as most of a molecule's binding by dispersion, stays the hybrid's. As a test of the cut, the change from r²SCAN+rVV10 to ωB97M-V in the barrier differs by 0.02 eV between cluster and slab, or 2% of that value.", "values": [{"quantity": "barrier, from the bound molecule to the highest saddle", "eV": {"r²SCAN+rVV10": 1.42, "HSE06-D3(BJ)": 1.4, "optB88-vdW": 1.21, "rev-vdW-DF2": 1.23, "ωB97M-V": 1.57}, "agreement": "The slab's 5 methods with dispersion span 0.36 eV, or 25% of r²SCAN+rVV10's value."}, {"quantity": "energy of the highest saddle, from the reactants apart", "eV": {"r²SCAN+rVV10": 1.1, "CCSD(T) on a cluster": 1.3, "HSE06-D3(BJ)": 0.92, "optB88-vdW": 0.78, "rev-vdW-DF2": 0.92, "ωB97M-V": 1.17}, "agreement": "The slab's 5 methods with dispersion agree on the sign, and span 0.39 eV, or 35% of r²SCAN+rVV10's value."}, {"quantity": "reaction energy with all the products on the surface, from the reactants apart", "eV": {"r²SCAN+rVV10": -0.06, "CCSD(T) on a cluster": -0.1, "HSE06-D3(BJ)": -0.24, "optB88-vdW": -0.28, "rev-vdW-DF2": -0.14, "ωB97M-V": -0.11}, "agreement": "The slab's 5 methods with dispersion agree on the sign, and span 0.22 eV, about a value near zero."}, {"quantity": "reaction energy with the by-product in the gas, from the reactants apart", "eV": {"r²SCAN+rVV10": 0.18, "CCSD(T) on a cluster": 0.19, "HSE06-D3(BJ)": 0.11, "optB88-vdW": 0.04, "rev-vdW-DF2": 0.09, "ωB97M-V": 0.18}, "agreement": "The slab's 5 methods with dispersion agree on the sign, and span 0.14 eV, or 78% of r²SCAN+rVV10's value."}, {"quantity": "desorption energy of the by-product, which includes the surface's relaxation afterwards, with no barrier searched for", "eV": {"r²SCAN+rVV10": 0.24, "CCSD(T) on a cluster": 0.29, "HSE06-D3(BJ)": 0.35, "optB88-vdW": 0.32, "rev-vdW-DF2": 0.23, "ωB97M-V": 0.29}, "agreement": "The slab's 5 methods with dispersion agree on the sign, and span 0.12 eV, or 50% of r²SCAN+rVV10's value."}], "states": [{"state": "the path's start", "is": "a minimum", "energy_eV": -0.29, "lengths_Å": {"Ge52–Cl83": 4.66, "Si81–H76": 3.07, "Ge52–H76": 1.53, "Si81–Cl83": 2.03}, "bonded_neighbours_Å": {"Ge52": "H76 1.53, Ge44 2.44, Ge45 2.45, Si49 2.44", "H76": "Ge52 1.53", "Si81": "H82 1.47, Cl83 2.03, Cl85 2.03, Cl84 2.03", "Cl83": "Si81 2.03"}, "loewdin_charges_e": {"Ge52": 0.08, "H76": -0.04, "Si81": 1.07, "Cl83": -0.21, "mean of all atoms": 0.03}, "gap_eV": {"r²SCAN+rVV10": 1.68, "HSE06-D3(BJ)": 2.07}, "dipole_e_Å": 0.12}, {"state": "the saddle", "is": "a saddle", "energy_eV": 1.1, "lengths_Å": {"Ge52–Cl83": 2.69, "Si81–H76": 1.53, "Ge52–H76": 1.9, "Si81–Cl83": 2.49}, "angles_deg": {"H76–Ge52–Cl83": 67, "Si81–Cl83–Ge52": 75, "Ge52–H76–Si81": 134, "Cl83–Si81–H76": 77}, "imaginary_wavenumber_per_cm": 135, "bonded_neighbours_Å": {"Ge52": "H76 1.90, Ge44 2.44, Ge45 2.49, Si49 2.45, Cl83 2.69", "H76": "Si81 1.53, Ge52 1.90", "Si81": "H82 1.46, H76 1.53, Cl84 2.05, Cl85 2.12, Cl83 2.49", "Cl83": "Si81 2.49, Ge52 2.69"}, "loewdin_charges_e": {"Ge52": 0.28, "H76": -0.12, "Si81": 0.98, "Cl83": -0.4, "mean of all atoms": 0.04}, "gap_eV": {"r²SCAN+rVV10": 1.32, "HSE06-D3(BJ)": 1.74}, "dipole_e_Å": -0.37}, {"state": "the path's end", "is": "a minimum", "energy_eV": -0.06, "lengths_Å": {"Ge52–Cl83": 2.2, "Si81–H76": 1.47, "Ge52–H76": 4.3, "Si81–Cl83": 3.58}, "bonded_neighbours_Å": {"Ge52": "Cl83 2.20, Ge44 2.44, Ge45 2.45, Si49 2.45", "H76": "Si81 1.47", "Si81": "H82 1.47, H76 1.47, Cl84 2.04, Cl85 2.05", "Cl83": "Ge52 2.20"}, "loewdin_charges_e": {"Ge52": 0.29, "H76": -0.1, "Si81": 0.94, "Cl83": -0.27, "mean of all atoms": 0.03}, "gap_eV": {"r²SCAN+rVV10": 1.66, "HSE06-D3(BJ)": 2.06}, "dipole_e_Å": -0.31}, {"state": "the surface after the step", "is": "a minimum", "lengths_Å": {"Ge52–Cl83": 2.19}, "bonded_neighbours_Å": {"Ge52": "Cl83 2.19, Ge44 2.44, Ge45 2.45, Si49 2.46", "Cl83": "Ge52 2.19"}, "loewdin_charges_e": {"Ge52": 0.29, "Cl83": -0.27, "mean of all atoms": 0.03}, "gap_eV": {"r²SCAN+rVV10": 1.66, "HSE06-D3(BJ)": 2.05}, "band_edges_from_the_vacuum_eV": {"r²SCAN+rVV10": {"highest_filled": -5.39, "lowest_empty": -3.73}, "HSE06-D3(BJ)": {"highest_filled": -5.61, "lowest_empty": -3.56}}, "dipole_e_Å": -0.22}, {"state": "the leaving gas", "is": "a molecule of SiH₂Cl₂", "lengths_Å": {"Si81–H76": 1.47}, "bonded_neighbours_Å": {"H76": "Si81 1.47", "Si81": "H76 1.47, H82 1.47, Cl85 2.04, Cl84 2.04"}, "loewdin_charges_e": {"H76": -0.08, "Si81": 0.97, "mean of all atoms": 0.07}, "homo_lumo_gap_eV": {"r²SCAN+rVV10": 7.38, "HSE06-D3(BJ)": 8.02}}], "vibrations_at_its_top": {"method": "r²SCAN+rVV10, harmonic, with imaginary wavenumbers written as negative", "moving_atoms": "H2Cl3GeSi", "zero_point_energy_less_the_reactants_eV": 0.0, "wavenumbers_per_cm": [2300, 1806, 1104, 893, 729, 547, 508, 419, 275, 219, 200, 196, 175, 133, 129, 81, 76, 50, 40, 36, -130]}, "positions_Å": {"the saddle": "Ge44 6.80 1.37 13.94; Ge45 9.64 4.24 13.86; Si49 5.99 5.19 15.09; Ge52 7.63 3.38 15.06; H76 8.85 3.14 16.49; Si81 8.85 2.26 17.75; H82 8.56 2.70 19.12; Cl83 6.43 2.73 17.37; Cl84 8.55 0.28 17.31; Cl85 10.97 2.41 17.78", "the surface after the step": "Ge44 6.82 1.41 13.92; Ge45 9.66 4.25 13.84; Si49 6.04 5.10 15.11; Ge52 7.76 3.33 15.09; Cl83 8.34 2.85 17.15"}}, {"sort": "a swap of its Cl for the hydrogen of the face's Si–H", "equation": "Si–H* + SiHCl₃ → Si–Cl* + SiH₂Cl₂", "reacting_bonds": {"where_the_path's_search_began": "at a SiH bonded to three Ge", "bonds_to_form": ["Si53–Cl84", "Si81–H77"], "bonds_to_break": ["Si53–H77"], "bonds_free_to_break_or_stay": ["Si81–Cl84"]}, "outcome": "One saddle was found on the path.", "clusters": "A value “on a cluster” is the slab's in ωB97M-V, plus the named method's less ωB97M-V's on H11Cl3Ge3Si2, which is cut from each structure around the reacting atoms, with H on its 8 cut bonds. A gas is its own cluster. Those runs are the DFT code's, all-electron and scalar-relativistic, with the functionals in x2c-TZVPPall with added diffuse functions, and with no counterpoise correction. CCSD(T) is on restricted Hartree–Fock orbitals, with a frozen core and frozen natural orbitals, in x2c-TZVPPall, and MP2 adds the step to x2c-QZVPPall with diffuse functions, without extrapolating. Whatever the cluster leaves out, such as most of a molecule's binding by dispersion, stays the hybrid's. As a test of the cut, the change from r²SCAN+rVV10 to ωB97M-V in the barrier differs by 0.02 eV between cluster and slab, or 1% of that value.", "values": [{"quantity": "barrier, from the bound molecule to the highest saddle", "eV": {"r²SCAN+rVV10": 1.52, "HSE06-D3(BJ)": 1.48, "optB88-vdW": 1.45, "rev-vdW-DF2": 1.43, "ωB97M-V": 1.69}, "agreement": "The slab's 5 methods with dispersion span 0.26 eV, or 17% of r²SCAN+rVV10's value."}, {"quantity": "energy of the highest saddle, from the reactants apart", "eV": {"r²SCAN+rVV10": 1.21, "CCSD(T) on a cluster": 1.36, "HSE06-D3(BJ)": 1.0, "optB88-vdW": 1.03, "rev-vdW-DF2": 1.12, "ωB97M-V": 1.29}, "agreement": "The slab's 5 methods with dispersion agree on the sign, and span 0.29 eV, or 24% of r²SCAN+rVV10's value."}, {"quantity": "reaction energy with all the products on the surface, from the reactants apart", "eV": {"r²SCAN+rVV10": -0.24, "CCSD(T) on a cluster": -0.3, "HSE06-D3(BJ)": -0.41, "optB88-vdW": -0.4, "rev-vdW-DF2": -0.28, "ωB97M-V": -0.31}, "agreement": "The slab's 5 methods with dispersion agree on the sign, and span 0.17 eV, or 71% of r²SCAN+rVV10's value."}, {"quantity": "reaction energy with the by-product in the gas, from the reactants apart", "eV": {"r²SCAN+rVV10": 0.01, "CCSD(T) on a cluster": 0.0, "HSE06-D3(BJ)": -0.06, "optB88-vdW": -0.07, "rev-vdW-DF2": -0.04, "ωB97M-V": -0.01}, "agreement": "The slab's 5 methods with dispersion lie on both sides of zero, and span 0.08 eV."}, {"quantity": "desorption energy of the by-product, which includes the surface's relaxation afterwards, with no barrier searched for", "eV": {"r²SCAN+rVV10": 0.24, "CCSD(T) on a cluster": 0.29, "HSE06-D3(BJ)": 0.36, "optB88-vdW": 0.33, "rev-vdW-DF2": 0.24, "ωB97M-V": 0.3}, "agreement": "The slab's 5 methods with dispersion agree on the sign, and span 0.12 eV, or 50% of r²SCAN+rVV10's value."}], "states": [{"state": "the saddle", "is": "a saddle", "energy_eV": 1.21, "lengths_Å": {"Si53–Cl84": 2.41, "Si81–H77": 1.6, "Si53–H77": 1.79, "Si81–Cl84": 2.25}, "angles_deg": {"H77–Si53–Cl84": 71, "Si81–Cl84–Si53": 82, "Si53–H77–Si81": 129, "Cl84–Si81–H77": 78}, "imaginary_wavenumber_per_cm": 131, "bonded_neighbours_Å": {"Si53": "H77 1.79, Ge46 2.40, Ge45 2.41, Ge50 2.49, Cl84 2.41", "H77": "Si81 1.60, Si53 1.79", "Si81": "H82 1.47, H77 1.60, Cl85 2.09, Cl83 2.09, Cl84 2.25", "Cl84": "Si81 2.25, Si53 2.41"}, "loewdin_charges_e": {"Si53": 0.39, "H77": -0.15, "Si81": 0.95, "Cl84": -0.17, "mean of all atoms": 0.03}, "gap_eV": {"r²SCAN+rVV10": 1.57, "HSE06-D3(BJ)": 1.98}, "dipole_e_Å": -0.15}, {"state": "the path's end", "is": "a minimum", "energy_eV": -0.24, "lengths_Å": {"Si53–Cl84": 2.08, "Si81–H77": 1.47, "Si53–H77": 4.29, "Si81–Cl84": 3.61}, "bonded_neighbours_Å": {"Si53": "Cl84 2.08, Ge46 2.38, Ge45 2.39, Ge50 2.44", "H77": "Si81 1.47", "Si81": "H82 1.47, H77 1.47, Cl85 2.04, Cl83 2.05", "Cl84": "Si53 2.08"}, "loewdin_charges_e": {"Si53": 0.43, "H77": -0.1, "Si81": 0.94, "Cl84": -0.23, "mean of all atoms": 0.03}, "gap_eV": {"r²SCAN+rVV10": 1.66, "HSE06-D3(BJ)": 2.05}, "dipole_e_Å": -0.22}, {"state": "the surface after the step", "is": "a minimum", "lengths_Å": {"Si53–Cl84": 2.08}, "bonded_neighbours_Å": {"Si53": "Cl84 2.08, Ge46 2.38, Ge45 2.39, Ge50 2.45", "Cl84": "Si53 2.08"}, "loewdin_charges_e": {"Si53": 0.44, "Cl84": -0.24, "mean of all atoms": 0.03}, "gap_eV": {"r²SCAN+rVV10": 1.66, "HSE06-D3(BJ)": 2.05}, "band_edges_from_the_vacuum_eV": {"r²SCAN+rVV10": {"highest_filled": -5.25, "lowest_empty": -3.59}, "HSE06-D3(BJ)": {"highest_filled": -5.47, "lowest_empty": -3.41}}, "dipole_e_Å": -0.11}]}, {"sort": "exchange of its Cl with the face's Ge–H", "equation": "Ge–H* + SiHCl₃ → Ge–SiHCl₂* + HCl", "reacting_bonds": {"where_the_path's_search_began": "at a GeH bonded to one Ge and two Si, with that group's own hydrogen", "bonds_to_form": ["H78–Cl83", "Si81–Ge54"], "bonds_to_break": ["Ge54–H78", "Si81–Cl83"]}, "outcome": "Two saddles were found on the path.", "doubts": ["Some of these results are doubtful; see the notes after them."], "values": [{"quantity": "barrier, from the bound molecule to the highest saddle", "eV": {"r²SCAN+rVV10": 1.75, "HSE06-D3(BJ)": 1.76, "optB88-vdW": 1.62, "rev-vdW-DF2": 1.6, "ωB97M-V": 1.96}, "agreement": "The slab's 5 methods with dispersion span 0.36 eV, or 21% of r²SCAN+rVV10's value."}, {"quantity": "energy of the highest saddle, from the reactants apart", "eV": {"r²SCAN+rVV10": 1.44, "HSE06-D3(BJ)": 1.27, "optB88-vdW": 1.19, "rev-vdW-DF2": 1.3, "ωB97M-V": 1.56}, "agreement": "The slab's 5 methods with dispersion agree on the sign, and span 0.37 eV, or 26% of r²SCAN+rVV10's value."}, {"quantity": "reaction energy with all the products on the surface, from the reactants apart", "eV": {"r²SCAN+rVV10": 0.28, "HSE06-D3(BJ)": 0.0, "optB88-vdW": 0.13, "rev-vdW-DF2": 0.23, "ωB97M-V": 0.19}, "agreement": "The slab's 5 methods with dispersion span 0.28 eV, or 100% of r²SCAN+rVV10's value."}, {"quantity": "reaction energy with the by-product in the gas, from the reactants apart", "eV": {"r²SCAN+rVV10": 0.45, "HSE06-D3(BJ)": 0.2, "optB88-vdW": 0.31, "rev-vdW-DF2": 0.37, "ωB97M-V": 0.39}, "agreement": "The slab's 5 methods with dispersion agree on the sign, and span 0.25 eV, or 56% of r²SCAN+rVV10's value."}, {"quantity": "desorption energy of the by-product, which includes the surface's relaxation afterwards, with no barrier searched for", "eV": {"r²SCAN+rVV10": 0.17, "HSE06-D3(BJ)": 0.2, "optB88-vdW": 0.18, "rev-vdW-DF2": 0.13, "ωB97M-V": 0.2}, "agreement": "The slab's 5 methods with dispersion agree on the sign, and span 0.07 eV, or 41% of r²SCAN+rVV10's value."}], "notes": ["Where two minima follow each other on the path, the saddle between them wasn't located. They can differ in conformation or in bonding."], "states": [{"state": "saddle 2", "is": "a saddle", "energy_eV": 1.44, "lengths_Å": {"H78–Cl83": 1.88, "Si81–Ge54": 2.78, "Ge54–H78": 1.84, "Si81–Cl83": 2.88}, "angles_deg": {"Ge54–H78–Cl83": 141, "Si81–Cl83–H78": 32, "H78–Ge54–Si81": 35, "Cl83–Si81–Ge54": 77}, "imaginary_wavenumber_per_cm": 565, "bonded_neighbours_Å": {"Ge54": "H78 1.84, Si43 2.39, Si55 2.46, Si81 2.78, Ge46 2.44", "H78": "Si81 1.64, Ge54 1.84", "Si81": "H82 1.46, H78 1.64, Cl85 2.03, Cl84 2.07, Ge54 2.78", "Cl83": "none"}, "loewdin_charges_e": {"Ge54": 0.09, "H78": 0.05, "Si81": 0.94, "Cl83": -0.5, "mean of all atoms": 0.04}, "gap_eV": {"r²SCAN+rVV10": 1.56, "HSE06-D3(BJ)": 1.96}, "dipole_e_Å": -0.14}, {"state": "the path's end", "is": "a minimum", "energy_eV": 0.28, "lengths_Å": {"H78–Cl83": 1.3, "Si81–Ge54": 2.38, "Ge54–H78": 3.89, "Si81–Cl83": 3.38}, "bonded_neighbours_Å": {"Ge54": "Si81 2.38, Si43 2.41, Si55 2.46, Ge46 2.46", "H78": "Cl83 1.30", "Si81": "H82 1.47, Cl85 2.06, Cl84 2.07, Ge54 2.38", "Cl83": "H78 1.30"}, "loewdin_charges_e": {"Ge54": -0.1, "H78": 0.25, "Si81": 0.81, "Cl83": -0.17, "mean of all atoms": 0.03}, "gap_eV": {"r²SCAN+rVV10": 1.68, "HSE06-D3(BJ)": 2.07}, "dipole_e_Å": -0.13}, {"state": "the surface after the step", "is": "a minimum", "lengths_Å": {"Si81–Ge54": 2.37}, "bonded_neighbours_Å": {"Ge54": "Si81 2.37, Si43 2.40, Si55 2.45, Ge46 2.45", "Si81": "H82 1.48, Cl84 2.06, Cl85 2.06, Ge54 2.37"}, "loewdin_charges_e": {"Ge54": -0.11, "Si81": 0.82, "mean of all atoms": 0.03}, "gap_eV": {"r²SCAN+rVV10": 1.68, "HSE06-D3(BJ)": 2.07}, "band_edges_from_the_vacuum_eV": {"r²SCAN+rVV10": {"highest_filled": -5.24, "lowest_empty": -3.56}, "HSE06-D3(BJ)": {"highest_filled": -5.46, "lowest_empty": -3.39}}, "dipole_e_Å": -0.11}], "notes_on_the_results": {"doubts": ["Its path passes through a neutral SiH₂Cl₂ with no bond to the face, and then climbs 1.54 eV. That molecule may desorb first, so this rate is an upper limit.", "By intermediate 1, H78–Si81 formed too. The energies include that."]}}], "other_sorts_that_were_searched": [{"sort": "exchange of its Cl with the face's Si–H", "equation": "Si–H* + SiHCl₃ → Si–SiHCl₂* + HCl", "outcome": "The potential ranked it behind those above, so DFT didn't follow it."}, {"sort": "scission of its Si–Cl bond", "equation": "SiHCl₃ → SiHCl₂* + Cl*", "outcome": "The potential ranked it behind those above, so DFT didn't follow it."}, {"sort": "exchange of its H with the face's Ge–H", "equation": "Ge–H* + SiHCl₃ → Ge–SiCl₃* + H₂", "outcome": "The potential ranked it behind those above, so DFT didn't follow it."}, {"sort": "exchange of its H with the face's Si–H", "equation": "Si–H* + SiHCl₃ → Si–SiCl₃* + H₂", "outcome": "The potential ranked it behind those above, so DFT didn't follow it."}], "rates": {"about": "Rates are by transition-state theory, from each named method's energies on r²SCAN+rVV10's structures, with a value for each temperature. The spread is the range of the methods' logarithms. rev-vdW-DF2 and optB88-vdW are close kin, so their agreement shows little. Gases are ideal, with their translation, rigid rotation, symmetry number and spin. Calculated vibrations are r²SCAN+rVV10's harmonic ones, of the whole molecule and of the surface's light atoms that it engages. A small imaginary one counts as real, and any under 50 cm⁻¹ is raised to that. Estimated vibrations come from a rule of ours, which turns a gas's rigid motions into soft vibrations and is fitted to calculated ones, so their prefactors are only typical ones. On 919 calculated states, most of them outside that fit, it misses the free energy's thermal part by 12% on average (about 13-fold in a rate at 280 °C), and by far more with bulky ligands, so it's shifted to match a like calculated state where there is one. Every site is taken to cover 0.2 nm², to match the calculated one, to ignore its neighbours and to trap each molecule that strikes it while it's empty. Desorption follows from that by detailed balance. “At once” marks a constant over kT/h, about 10¹³ s⁻¹, where this theory fails and no spread is given. A reaction's rate is how fast an unreacted site is converted for good, if that were its only reaction. A product can fall back until its by-product leaves, or until a further step uses it up, which is assumed to take a second. Only the time that a site spends unreacted is counted, so a rate can exceed that step's. The rate includes the wait for a molecule, so it can't exceed the collisions, and methods that all reach that limit may still differ on the barrier. Tunnelling, other conformers and a weakly bound molecule's free gliding are left out, so the spread isn't the whole error. These are single steps on an ideal face, and not rates of growth.", "celsius": [150, 250, 350, 450], "gas_pressure_Pa": 10, "log10_collisions_with_a_site_per_second": [4.3, 4.3, 4.3, 4.2], "the_whole_molecule": {"vibrations": "calculated", "entropy_of_adsorption_J_per_mol_K_at_250_C_and_1_bar": -149, "desorption": {"log10_rate_constant_per_second": {"r²SCAN+rVV10": ["at once", "at once", "at once", "at once"], "rev-vdW-DF2": ["at once", "at once", "at once", "at once"], "optB88-vdW": [12.1, 12.8, "at once", "at once"], "HSE06-D3(BJ)": [11.4, 12.3, 12.8, "at once"], "ωB97M-V": [12.4, "at once", "at once", "at once"]}}, "log10_share_of_sites_taken_if_it_did_not_react": {"r²SCAN+rVV10": [-9.1, -9.6, -10.0, -10.2], "rev-vdW-DF2": [-9.2, -9.7, -10.0, -10.2], "optB88-vdW": [-7.8, -8.5, -9.1, -9.4], "HSE06-D3(BJ)": [-7.1, -8.0, -8.6, -9.0], "ωB97M-V": [-8.1, -8.8, -9.3, -9.6], "spread": [2.1, 1.7, 1.4, 1.2]}}, "reactions": [{"equation": "Ge–H* + SiHCl₃ → Ge–Cl* + SiH₂Cl₂", "vibrations": "calculated", "over_its_transition_state_from_the_bound_molecule": {"log10_prefactor_per_second_at_250_C": 12.3, "arrhenius_activation_energy_eV_at_250_C": {"r²SCAN+rVV10": 1.41, "rev-vdW-DF2": 1.23, "optB88-vdW": 1.21, "HSE06-D3(BJ)": 1.4, "ωB97M-V": 1.57}, "log10_rate_constant_per_second": {"r²SCAN+rVV10": [-4.5, -1.3, 0.9, 2.5], "rev-vdW-DF2": [-2.3, 0.5, 2.4, 3.8], "optB88-vdW": [-2.1, 0.7, 2.6, 3.9], "HSE06-D3(BJ)": [-4.3, -1.1, 1.0, 2.6], "ωB97M-V": [-6.3, -2.8, -0.4, 1.4], "spread": [4.2, 3.5, 3.0, 2.5]}}, "log10_reverse_rate_constant_per_second": {"r²SCAN+rVV10": [-1.8, 0.8, 2.5, 3.8], "rev-vdW-DF2": [-0.6, 1.8, 3.4, 4.6], "optB88-vdW": [-0.6, 1.8, 3.4, 4.5], "HSE06-D3(BJ)": [-1.7, 0.9, 2.6, 3.9], "ωB97M-V": [-3.2, -0.4, 1.6, 3.0], "spread": [2.6, 2.2, 1.8, 1.6]}, "desorption_of_its_by_product": "at once", "log10_chance_that_a_colliding_molecule_reacts_before_it_leaves": {"r²SCAN+rVV10": [-18.0, -15.2, -13.3, -12.0], "rev-vdW-DF2": [-15.8, -13.5, -11.9, -10.7], "optB88-vdW": [-14.2, -12.2, -10.8, -9.7], "HSE06-D3(BJ)": [-15.7, -13.4, -11.8, -10.6], "ωB97M-V": [-18.7, -15.9, -13.9, -12.4], "spread": [4.5, 3.7, 3.1, 2.7]}, "log10_rate_per_site_per_second_if_it_were_the_only_reaction": {"r²SCAN+rVV10": [-13.6, -10.9, -9.1, -7.7], "rev-vdW-DF2": [-11.5, -9.2, -7.6, -6.5], "optB88-vdW": [-9.8, -7.9, -6.5, -5.5], "HSE06-D3(BJ)": [-11.4, -9.1, -7.6, -6.4], "ωB97M-V": [-14.4, -11.6, -9.6, -8.2], "spread": [4.6, 3.7, 3.1, 2.7]}}, {"equation": "Si–H* + SiHCl₃ → Si–Cl* + SiH₂Cl₂", "vibrations": "calculated and estimated", "over_its_transition_state_from_the_bound_molecule": {"log10_prefactor_per_second_at_250_C": 12.0, "log10_rate_constant_per_second": {"r²SCAN+rVV10": [-6.2, -2.7, -0.3, 1.3], "rev-vdW-DF2": [-5.0, -1.8, 0.4, 2.0], "optB88-vdW": [-5.3, -2.0, 0.2, 1.8], "HSE06-D3(BJ)": [-5.7, -2.3, 0.0, 1.6], "ωB97M-V": [-8.2, -4.3, -1.7, 0.2], "spread": [3.2, 2.5, 2.1, 1.8]}}, "log10_rate_per_site_per_second_if_it_were_the_only_reaction": {"r²SCAN+rVV10": [-15.3, -12.3, -10.3, -8.8], "rev-vdW-DF2": [-14.2, -11.5, -9.6, -8.2], "optB88-vdW": [-13.1, -10.6, -8.8, -7.6], "HSE06-D3(BJ)": [-12.7, -10.3, -8.6, -7.3], "ωB97M-V": [-16.3, -13.1, -11.0, -9.4], "spread": [3.6, 2.8, 2.4, 2.1]}}, {"equation": "Ge–H* + SiHCl₃ → Ge–SiHCl₂* + HCl", "vibrations": "calculated and estimated", "over_its_transition_state_from_the_bound_molecule": {"log10_prefactor_per_second_at_250_C": 12.3, "log10_rate_constant_per_second": {"r²SCAN+rVV10": [-7.9, -4.1, -1.4, 0.5], "rev-vdW-DF2": [-6.1, -2.6, -0.2, 1.5], "optB88-vdW": [-6.3, -2.7, -0.3, 1.4], "HSE06-D3(BJ)": [-7.9, -4.1, -1.4, 0.5], "ωB97M-V": [-10.3, -6.0, -3.1, -0.9], "spread": [4.2, 3.4, 2.9, 2.4]}}, "log10_rate_per_site_per_second_if_it_were_the_only_reaction": {"r²SCAN+rVV10": [-17.0, -13.7, -11.4, -9.7], "rev-vdW-DF2": [-15.3, -12.3, -10.2, -8.7], "optB88-vdW": [-14.0, -11.3, -9.4, -8.0], "HSE06-D3(BJ)": [-15.0, -12.0, -10.0, -8.5], "ωB97M-V": [-18.4, -14.8, -12.3, -10.5], "spread": [4.4, 3.5, 2.9, 2.5]}}]}, "run_times": ["placing of the adsorbate's starts, by geometry alone: 3 s on 4 vCPUs (AMD EPYC).", "relaxations with a learned potential, and not DFT, 2 runs (85 atoms): 1 to 25 s each on one shared H100.", "anneals by molecular dynamics, and relaxations with a learned potential, and not DFT, 4 runs (80 to 85 atoms): 21 to 57 s each on one shared H100.", "search for poses with the learned potential PET-MAD-S 1.6.0 and D3 (85 atoms): 778 s on 16 vCPUs (AMD EPYC).", "r²SCAN+rVV10 relaxation, with the learned potential PET-MAD choosing the steps, 14 runs (80 to 85 atoms): 44 to 243 s each on 16 vCPUs (AMD EPYC, Intel Xeon).", "r²SCAN+rVV10 single point, with a search for lower electronic states, 21 runs (80 to 85 atoms): 69 to 266 s each on 16 vCPUs (AMD EPYC, Intel Xeon).", "r²SCAN+rVV10 relaxation of a molecule in the DFT code, with the learned potential PET-MAD choosing the steps, 4 runs (2 to 5 atoms): 23 to 36 s each on 8 vCPUs (AMD EPYC, Intel Xeon).", "r²SCAN+rVV10 single point of a molecule in the DFT code, with a search for lower electronic states, 4 runs (2 to 5 atoms): 28 to 37 s each on 8 vCPUs (AMD EPYC, Intel Xeon).", "search for the step's paths with the learned potential PET-MAD and D3(BJ), 7 runs (85 atoms): 886 to 3,714 s each on 16 vCPUs (AMD EPYC, Intel Xeon).", "first guesses at the step's saddles with the learned potential PET-MAD and D3(BJ), 7 runs (85 atoms): 162 to 308 s each on 16 vCPUs (AMD EPYC, Intel Xeon).", "searches for saddles and their ends with a learned potential, and not DFT, 21 runs (85 atoms): 15 to 442 s each on one shared H100.", "turning groups about their bonds, with no energies, 7 runs: 2 to 3 s each on 4 vCPUs (AMD EPYC).", "checks of the proposed structures with the learned potential PET-MAD and D3(BJ), 7 runs (85 atoms): 52 to 367 s each on 8 vCPUs (AMD EPYC).", "r²SCAN+rVV10 search for saddles and their ends in the DFT code, with the learned potential PET-MAD choosing the steps, 3 runs (85 atoms): 831 to 7,407 s each on 32 vCPUs (AMD EPYC, Intel Xeon).", "rev-vdW-DF2 single point of a molecule in the DFT code, with a search for lower electronic states, 4 runs (2 to 5 atoms): 14 to 24 s each on 8 vCPUs (AMD EPYC, Intel Xeon).", "optB88-vdW single point of a molecule in the DFT code, with a search for lower electronic states, 4 runs (2 to 5 atoms): 14 to 24 s each on 8 vCPUs (AMD EPYC, Intel Xeon).", "HSE06-D3(BJ) single point of a molecule in the DFT code, with a search for lower electronic states, 4 runs (2 to 5 atoms): 16 to 27 s each on 8 vCPUs (AMD EPYC, Intel Xeon).", "ωB97M-V single point of a molecule in the DFT code, with a search for lower electronic states, 4 runs (2 to 5 atoms): 40 to 201 s each on 8 vCPUs (AMD EPYC, Intel Xeon).", "rev-vdW-DF2 single point, with a search for lower electronic states, 2 runs (80 to 85 atoms): 60 to 66 s each on 16 vCPUs (AMD EPYC).", "optB88-vdW single point, with a search for lower electronic states, 2 runs (80 to 85 atoms): 61 to 145 s each on 16 vCPUs (AMD EPYC, Intel Xeon).", "HSE06-D3(BJ) single point, with a search for lower electronic states, 2 runs (80 to 85 atoms): 324 to 482 s each on 16 vCPUs (AMD EPYC).", "ωB97M-V single point, with a search for lower electronic states, 2 runs (80 to 85 atoms): 1,348 to 2,425 s each on 16 vCPUs (AMD EPYC, Intel Xeon).", "rev-vdW-DF2 single points on 4 structures in the DFT code, with a search for lower electronic states, 2 runs (85 atoms): 239 to 243 s each on 16 vCPUs (AMD EPYC).", "optB88-vdW single points on 4 structures in the DFT code, with a search for lower electronic states, 2 runs (85 atoms): 230 to 250 s each on 16 vCPUs (AMD EPYC).", "HSE06-D3(BJ) single points on 4 structures in the DFT code, with a search for lower electronic states, 2 runs (85 atoms): 1,471 to 2,636 s each on 16 vCPUs (AMD EPYC, Intel Xeon).", "ωB97M-V single points on 4 structures in the DFT code, with a search for lower electronic states, 2 runs (85 atoms): 6,131 to 6,441 s each on 16 vCPUs (AMD EPYC).", "rev-vdW-DF2 single points on 5 structures in the DFT code, with a search for lower electronic states (85 atoms): 332 s on 16 vCPUs (AMD EPYC).", "optB88-vdW single points on 5 structures in the DFT code, with a search for lower electronic states (85 atoms): 325 s on 16 vCPUs (AMD EPYC).", "HSE06-D3(BJ) single points on 5 structures in the DFT code, with a search for lower electronic states (85 atoms): 2,155 s on 16 vCPUs (AMD EPYC).", "ωB97M-V single points on 5 structures in the DFT code, with a search for lower electronic states (85 atoms): 15,952 s on 16 vCPUs (Intel Xeon).", "r²SCAN+rVV10 force constants by finite differences in the DFT code, 8 runs (80 to 85 atoms): 80 to 1,101 s each on 16 vCPUs (AMD EPYC, Intel Xeon).", "r²SCAN+rVV10 force constants by finite differences in the DFT code, 2 runs (5 atoms): 114 to 226 s each on 8 vCPUs (AMD EPYC, Intel Xeon).", "single points of a molecule or a capped cluster in HSE06-D3(BJ), ωB97M-V, r²SCAN+rVV10, in a triple-zeta basis, in the DFT code, 13 runs (5 to 19 atoms): 5 to 47 s each on 8 vCPUs (AMD EPYC, Intel Xeon).", "CCSD(T) of a molecule or a capped cluster in a triple-zeta basis, with MP2 in a quadruple-zeta one, in the DFT code, 4 runs (14 atoms): 34 to 102 s each on 16 vCPUs (AMD EPYC, Intel Xeon).", "CCSD(T) of a molecule or a capped cluster in a triple-zeta basis, with MP2 in a quadruple-zeta one, in the DFT code, 3 runs (5 atoms): 11 to 16 s each on 8 vCPUs (AMD EPYC).", "CCSD(T) of a molecule or a capped cluster in a triple-zeta basis, with MP2 in a quadruple-zeta one, in the DFT code, 6 runs (19 atoms): 50 to 150 s each on 32 vCPUs (AMD EPYC, Intel Xeon)."]}